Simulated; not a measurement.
{"formula": "In2TiO5", "space_group": "Pnma", "property": "electric field gradients and quadrupole couplings", "method": {"name": "r²SCAN", "program": "dft", "known_error": "In our tests on 74 crystals, 83 quadrupole couplings of various elements lay typically 10% from the measured ones, and within 25% four times in five, though small ones can be far off."}, "notes": ["The gradients are for atoms at rest. Vzz is the tensor's principal value of largest size. A coupling is the size of eQVzz/h, for the isotope's tabulated quadrupole moment Q (Stone, IAEA, INDC(NDS)-0833, 2021). A site's number counts its element's sites in the structure's order.", "Spin–orbit coupling is left out, which can move the gradients at and beside In. In our tests it moved some heavy elements' by next to nothing, and Bi's in Bi₂Se₃ by over half.", "The remaining notes are on the crystal's structure and ground state.", "The gap in r²SCAN is typically 20 to 30% too narrow, by our tests."], "caution": "Some of these results are doubtful; see the notes after them.", "values": {"sites": {"In1": {"Vzz_1e21_V_per_m2": 10.3, "asymmetry": 0.13, "Vzz_axis": "at 74° to its shortest bond (to O)", "isotope": "115In", "quadrupole_coupling_size_MHz": 193, "highest_NQR_line_MHz": 32.2}, "In2": {"Vzz_1e21_V_per_m2": 11.4, "asymmetry": 0.6, "Vzz_axis": "at 86° to its shortest bond (to O)", "isotope": "115In", "quadrupole_coupling_size_MHz": 213, "highest_NQR_line_MHz": 34.5}, "Ti": {"Vzz_1e21_V_per_m2": -6.4, "asymmetry": 0.25, "isotope": "49Ti", "quadrupole_coupling_size_MHz": 38.2, "highest_NQR_line_MHz": 8.14}, "O1": {"Vzz_1e21_V_per_m2": -3.95, "asymmetry": 0.97, "isotope": "17O", "quadrupole_coupling_size_MHz": 2.44, "highest_NQR_line_MHz": 0.65}, "O2": {"Vzz_1e21_V_per_m2": -1.39, "asymmetry": 0.09, "isotope": "17O", "quadrupole_coupling_size_MHz": 0.86, "highest_NQR_line_MHz": 0.258}, "O3": {"Vzz_1e21_V_per_m2": -2.19, "asymmetry": 0.5, "isotope": "17O", "quadrupole_coupling_size_MHz": 1.35, "highest_NQR_line_MHz": 0.389}, "O4": {"Vzz_1e21_V_per_m2": 1.23, "asymmetry": 0.51, "isotope": "17O", "quadrupole_coupling_size_MHz": 0.761, "highest_NQR_line_MHz": 0.218}, "O5": {"Vzz_1e21_V_per_m2": 1.75, "asymmetry": 0.41, "isotope": "17O", "quadrupole_coupling_size_MHz": 1.08, "highest_NQR_line_MHz": 0.315}}}, "structure": {"cell": {"a": 7.278, "b": 3.5, "c": 14.955}, "sites": [["In", "4c", 0.1, 0.25, 0.0835], ["In", "4c", 0.1725, 0.25, 0.7395], ["Ti", "4c", 0.1088, 0.25, 0.4221], ["O", "4c", 0.241, 0.25, 0.3195], ["O", "4c", 0.3464, 0.25, 0.4957], ["O", "4c", 0.3714, 0.25, 0.1487], ["O", "4c", 0.4265, 0.25, 0.9545], ["O", "4c", 0.4391, 0.25, 0.6756]], "relaxed_in": "r²SCAN", "starting_structure": "a calculated one from the Materials Project"}, "ground_state": {"method": "r²SCAN", "program": "dft", "energy_above_hull_meV_per_atom": 0, "magnetic_order": "none"}, "notes_on_the_results": {"notes": ["By Löwdin's projections, In1's p orbital along the axis of Vzz holds 0.36 electrons, and the two across it 0.39 each on average; In2's p orbital along the axis of Vzz holds 0.36 electrons, and the two across it 0.39 each on average. These counts move charge from anions to cations, so they compare only between sites with like neighbours, and to about 0.03 electron. So small an imbalance says little about the gradient.", "Where the asymmetry is near 1, Vzz's sign and axis say little."]}, "run_times": {"this_property": ["r²SCAN single point with electric field gradients (32 atoms, 108 k-points): 18 s on 16 vCPUs (Intel Xeon).", "r²SCAN single point (32 atoms, 108 k-points): 27 s on 16 vCPUs (Intel Xeon).", "Together these used 12 vCPU-minutes."]}}